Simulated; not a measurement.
{"formula": "InGaAs2", "space_group": "I-42d", "property": "point defect", "of": {"defect": "Si on Ga's site"}, "method": {"name": "HSE06 supercell at one k-point, with the atoms held where r²SCAN+rVV10 left them after a search in PBEsol, and corrected for its size", "program": "VASP 6.6.1, with our DFT code for the band gap and the permittivities, and pydefect 0.10.1 for the correction", "known_error": "Twenty donors' levels were 0.13 eV from measured ones on average, but the eight deeper than 0.1 eV were 0.3 off and the worst 1.2."}, "notes": ["Charges from +1 to −1 were calculated, in a supercell of 48 atoms whose images lie 11.0 Å apart. There, at one mean-value k-point, away from Γ, VASP relaxed nine defect structures with PBEsol, and then, with r²SCAN+rVV10, the best at each charge that the defect held. A relaxation stops, often at its first step in the second functional, once it is predicted to gain under 4 meV more in the first or 8 meV in the second, and that gain is counted. One that runs out of steps may have up to 50 meV left. The size correction (after Kumagai and Oba) uses a static permittivity of 13.8 to 13.9 by axis, from our DFT code's perturbation theory with r²SCAN. That functional gives this crystal a direct gap of only 0.53 eV, so the permittivity is a rough one, from a coarse k-mesh that avoids the points of high symmetry.", "A DX centre isn't ruled out, since the search has missed that deep state of charge −1 in other such donors. Only the nearest neighbours are listed, so longer bonds may be left out.", "A shallow level's depth isn't the hybrid's own, since the model takes its mass and permittivity from the study in r²SCAN."], "caution": "The crystal's structure or ground state is in some doubt; see the notes after the results.", "structure": {"cell": {"a": 5.875, "c": 11.654}, "sites": [["In", "4a", 0, 0, 0], ["Ga", "4b", 0, 0, 0.5], ["As", "8d", 0.2757, 0.25, 0.125]], "relaxed_in": "r²SCAN+rVV10", "starting_structure": "a calculated one from the Alexandria database"}, "values": {"host_band_gap_eV": 0.86, "stable_charges": [1, 0], "further_charges_may_be_stable": true, "transition_levels": [{"charges": "+1/0", "above_valence_band_eV": 0.86, "below_conduction_band_eV": 0.0, "kind": "shallow donor"}]}, "ground_state": {"method": "r²SCAN+rVV10", "program": "our DFT code", "energy_above_hull_meV_per_atom": 8, "magnetic_order": "none"}, "notes_on_the_results": {"notes": ["VASP then ran HSE06 on two of the defect's structures and on the perfect cell, with the atoms held. Those are the states that were stable in r²SCAN or might become so, and the hybrid hasn't tested any other charge. The valence-band top is the perfect cell's highest level, moved by r²SCAN's step from its k-point to the true top, and the gap of 0.9 eV is HSE06's by our DFT code.", "As the Fermi level rises through the gap, the defect's charge goes from +1 to 0. (+1/0) is shallow: no deeper state of its electron was found, and a hydrogen-like model with a calculated band mass of 0.058 free-electron masses binds it by under 0.01 eV. No negative state was found to be stable in the gap.", "Counting from the valence-band top, the study from r²SCAN+rVV10's energies, in the same gap, has (+1/0) shallow, under 0.01 eV from the conduction-band bottom by a hydrogen-like model.", "At a charge of +1, it has 4 As at 2.39 Å, where Ga had 4 As at 2.45 Å.", "The remaining notes are on the crystal's structure and ground state.", "Only estimates put some other structures of this formula higher, so one may still be lower. They rest partly on a stored DFT result in our DFT code's r²SCAN, shifted by a fit to the scale of our DFT code's r²SCAN+rVV10, and partly on a structure that a learned potential relaxed, and DFT didn't.", "At its size, the gap in r²SCAN+rVV10 is typically 20 to 40% too narrow, by our tests, and can be under half the real one."]}, "run_times": {"this_property": ["Our DFT code, r²SCAN single point, 2 runs (8 atoms): 7 s (75 k-points) and 13 s (200 k-points) on 4 vCPUs (AMD EPYC).", "Our DFT code, r²SCAN single point with band energies, 3 runs (8 atoms): from 10 s (5×5×5 k-mesh, bands at 4 k-points) to 21 s (147 k-points, bands at 70 k-points) on 4 vCPUs (AMD EPYC), summing to 42 s.", "Our DFT code, HSE06 single point (8 atoms, 75 k-points): 31 s on 16 vCPUs (AMD EPYC).", "Our DFT code, r²SCAN DFPT permittivity and Born charges with their ground state (8 atoms, 75 k-points): 9.6 min on 4 vCPUs (AMD EPYC).", "Our DFT code, r²SCAN DFPT Γ-point phonons with their ground state (8 atoms, 75 k-points): 8.4 min on 16 vCPUs (AMD EPYC).", "pydefect, finite-size charge corrections, 9 runs: 2 to 3 s each on 4 vCPUs (AMD EPYC), summing to 19 s.", "Its runs, timed or not, include those on the perfect crystal, and the semilocal search for the defect's structures."]}}